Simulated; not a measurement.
{"property": "hyperfine couplings of a paramagnetic defect, as ESR and ENDOR would see them", "host": "α-quartz SiO₂", "formula": "SiO2", "defect": "Mg on a site of Si next to P on a site of Si", "symbol": "Mg_Si–P_Si", "charge": 0, "spin_S": "1/2", "method": "Every coupling is calculated by DFT, and not measured, in the plane-wave PAW program VASP 6.6.1 (a patched build), with the tensors as in Szász, Hornos, Marsman and Gali (Phys. Rev. B 88, 075202). Each is under its method's name: the screened hybrid HSE06; DD-PBE0, an unscreened hybrid with a share of 1/ε∞ = 0.417 of exact exchange (with ε∞ from r²SCAN in our DFT code); the meta-GGA r²SCAN; or the GGA PBEsol. With less exact exchange a trapped carrier tends to spread further. The cell has 144 sites, on r²SCAN's lattice from our DFT code, with the Γ point alone, a cutoff of 405 eV and the PAW files Mg_pv, O, P_GW and Si_GW. The starting structure and the spin came from an earlier search over sites, shapes and spins, in r²SCAN and HSE06 in our DFT code. HSE06 relaxed it at that spin, aiming at forces under 0.05 eV/Å. Each method was then made self-consistent at that one structure and spin, from HSE06's orbitals. The contact term includes VASP's perturbative term for the core's polarisation at O, which VASP finds with a GGA's potential in every method. It leaves out the frozen core's polarisation at Mg, P and Si. The calculation is scalar-relativistic, with no spin–orbit coupling, and so has no g shift and no orbital term. It has no vibrations either. Nuclear spins, moments and abundances are from EasySpin's table, after Stone (IAEA INDC(NDS)-0658 and 0650).", "lab_check": "For nuclei other than transition-metal guests' own, the method passed its check against 73 measured couplings of 45 centres: HSE06's median error in a coupling's size was 7%, with 65 within 30%. DD-PBE0's was 7%, r²SCAN's 10% and PBEsol's 19%. HSE06's median error in 16 measured quadrupole couplings' sizes was 8%, and 58 of 71 centres had the point group of their source's model. Signs weren't checked, and many of the measured values were read from abstracts or from others' tables. Another 8 measured centres have no finished calculation.", "known_error": "In tests in HSE06 on a few centres, the largest coupling of the atom with the most spin changed by up to 7% in a cell twice as large (5 centres, in SiC, AlN, Si₃N₄ and HfO₂), by up to 3% with a higher cutoff and finer grids (9 centres), and by under 1% when relaxed further (10). In the first two of those tests, weaker couplings changed by up to 11% and 6%. All of those were at the Γ point. For five more centres in smaller cells of InGaZnO₄, In₂O₃ and ZnO, three of them at a mean-value point, the higher cutoff and finer grids changed none by over 4%. In narrower gaps the spin reaches further, and the errors are larger: for Se⁺ in Si, in PBEsol, 512 sites on a mesh changed the nearest Si's coupling by about 20%, and a weaker one by over a factor of two. Each PAW file was tested on a few small radicals or free ions, against all-electron X2C in PySCF in the same functional, with the coupling's operator by our own code. Each isotope below has VASP's error in a for the worst test with s-like spin, and for the worst with pure p or d spin, whose a comes from polarisation alone, where there was such a test. Those errors are percentages of the all-electron HSE06 value, and a positive one lies on the side away from zero. With p or d spin, much of r²SCAN's and PBEsol's difference from HSE06 in a is this error in the core's treatment, so b and the atoms' spins compare the functionals more fairly. The field gradients weren't tested in that way. Quadrupole couplings of B, Zn, Ga, Ge and In may be somewhat off. Searching 61 defects again, with three times the random moves, found a lower state at 7 of their 183 stable charges (4%).", "definitions": "Couplings are for H = S·A·I, with the state's whole spin S, and include the sign of the isotope's magnetic moment. The isotropic part a is the contact term. The axial part b is half of the dipolar principal value of largest size, so an axial tensor has a + 2b along its axis and a − b across it. At g = 2, 28.0 MHz splits a line by 1 mT. Vzz is the electric field gradient's principal value of largest size, and η is |Vxx − Vyy|/|Vzz|. In the methods other than HSE06, b and Vzz are from the principal values whose axes lie nearest to HSE06's. An atom's spin is the net spin, in electrons, of all the space that is nearer to it than to any other atom, so a vacancy's is shared among its neighbours. The parts by angular momentum are those within its PAW sphere, which misses much of a diffuse orbital and can take in some of a neighbour's. Places are in Å from the defect's middle. They and the axes are in the Cartesian frame of the primitive cell below. A small v is a vacancy.", "notes": ["DD-PBE0 gathers the spin more tightly, and has a force of 1.1 eV/Å at this structure. In a host that screens so weakly HSE06 can still spread a hole too far."], "structure_in_HSE06": {"in_words": "One Mg lies 0.33 Å from a 4-fold site of Si, with 4 O at 1.83 to 1.99 Å. One P lies on a 4-fold site of Si, with 4 O at 1.48 to 1.55 Å. Those two atoms are 3.14 Å apart.", "atoms_as_element_x_y_z_spin": ["Mg -1.28 0.26 -0.87 -0.01", "P 1.28 -0.26 0.87 0.00", "O 0.50 0.34 -0.23 0.00", "O 0.70 -1.58 1.42 0.00", "O 1.38 0.68 2.10 0.00", "O 2.71 -0.59 0.36 0.00", "O -1.85 1.77 -1.74 0.03", "O -2.30 -0.67 0.38 0.14", "O -1.35 -1.21 -2.21 0.77"]}, "spin_on_all_atoms_by_element": {"HSE06": {"Mg": -0.01, "O": 1.01, "P": 0.0, "Si": -0.01}, "DD-PBE0": {"Mg": -0.01, "O": 1.01, "P": 0.0, "Si": -0.01}, "r²SCAN": {"Mg": -0.01, "O": 1.02, "P": 0.0, "Si": -0.01}, "PBEsol": {"Mg": -0.01, "O": 1.01, "P": 0.0, "Si": 0.0}}, "isotopes": {"²⁵Mg": {"I": "5/2", "γ/2π_MHz/T": -2.608, "Q_barn": 0.199, "natural_abundance_percent": 10.0, "tests_on_radicals": {"with s-like spin": {"all_electron_a_in_HSE06_MHz": -177, "VASP's_error_percent": {"HSE06": 0, "r²SCAN": -6, "PBEsol": 0}}, "VASP's_error_in_b_in_HSE06_percent": 1}}, "³¹P": {"I": "1/2", "γ/2π_MHz/T": 17.251, "natural_abundance_percent": 100.0, "tests_on_radicals": {"with s-like spin": {"all_electron_a_in_HSE06_MHz": 1159, "VASP's_error_percent": {"HSE06": 2, "r²SCAN": -4, "PBEsol": 3}}, "with pure p spin": {"all_electron_a_in_HSE06_MHz": 131, "VASP's_error_percent": {"HSE06": 14, "r²SCAN": -21, "PBEsol": 31}}, "VASP's_error_in_b_in_HSE06_percent": -1}}, "¹⁷O": {"I": "5/2", "γ/2π_MHz/T": -5.774, "Q_barn": -0.0256, "natural_abundance_percent": 0.038, "tests_on_radicals": {"with s-like spin": {"all_electron_a_in_HSE06_MHz": -275, "VASP's_error_percent": {"HSE06": 3, "r²SCAN": 15, "PBEsol": 6}}, "with pure p spin": {"all_electron_a_in_HSE06_MHz": -58.8, "VASP's_error_percent": {"HSE06": 5, "r²SCAN": 69, "PBEsol": 19}}, "VASP's_error_in_b_in_HSE06_percent": 2}}, "²⁹Si": {"I": "1/2", "γ/2π_MHz/T": -8.465, "natural_abundance_percent": 4.6832, "tests_on_radicals": {"with s-like spin": {"all_electron_a_in_HSE06_MHz": -416, "VASP's_error_percent": {"HSE06": 1, "r²SCAN": -5, "PBEsol": 2}}, "with pure p spin": {"all_electron_a_in_HSE06_MHz": -145, "VASP's_error_percent": {"HSE06": 3, "r²SCAN": -15, "PBEsol": 8}}, "VASP's_error_in_b_in_HSE06_percent": -1}}}, "about_the_shells": "No symmetry was imposed on the runs. The approximate point group has those of the crystal's operations that keep the nearby atoms within 0.07 Å (0.2 Å in a flexible network, if its bonds match), and the main spins and their couplings within 15%, in HSE06 or on a mesh if one was run. Spins and tensors are averaged over it, since the supercell and its k-point often have less symmetry than the defect. Where they split like nuclei by more than that, the group found is too low. A shell is the nuclei of one element that lie about as far from the defect's middle and whose principal values match within about 5% of the largest, by symmetry or by chance. Its values are their mean, and its place, neighbours and axis are those of one of them. Only the defect's own atoms, those with the most spin and the most strongly coupled are given, and none that lies nearly as close to the defect's image in the next cell. The values are for one frozen structure, whose spin can be gathered on fewer atoms than ESR finds. A real centre that hops or tunnels between like distortions shows their average, and one on another of the host's sites may differ.", "approximate_point_group": "C1", "shells": [{"nucleus": "²⁵Mg", "count": 1, "role": "the defect's own", "place_Å": "-1.28 0.26 -0.87", "from_the_nearest_atom_with_the_most_spin_Å": 1.99, "neighbours": "4 O at 1.83 to 1.99 Å", "spin_on_each_atom": {"HSE06": -0.008, "DD-PBE0": -0.005, "r²SCAN": -0.009, "PBEsol": -0.006}, "spin_in_its_sphere_in_HSE06": {"s": -0.001, "p": -0.002, "d": -0.001}, "isotropic_a_MHz": {"HSE06": 3.34, "DD-PBE0": 2.89, "r²SCAN": 3.63, "PBEsol": 3.41}, "axial_b_MHz": {"HSE06": -0.22, "DD-PBE0": -0.29, "r²SCAN": -0.11, "PBEsol": -0.11}, "principal_values_in_HSE06_MHz": [3.59, 3.54, 2.9], "axis_of_b_in_HSE06": "-0.01 0.72 0.69", "quadrupole_coupling_eQVzz/h_MHz": {"HSE06": -15.8, "DD-PBE0": -16.7, "r²SCAN": -14.8, "PBEsol": -13.5}, "η_in_HSE06": 0.84}, {"nucleus": "³¹P", "count": 1, "role": "the defect's own", "place_Å": "1.28 -0.26 0.87", "from_the_nearest_atom_with_the_most_spin_Å": 4.16, "neighbours": "4 O at 1.48 to 1.55 Å", "spin_on_each_atom": {"HSE06": 0.0, "DD-PBE0": 0.0, "r²SCAN": 0.0, "PBEsol": 0.0}, "isotropic_a_MHz": {"HSE06": -0.16, "DD-PBE0": -0.06, "r²SCAN": -0.34, "PBEsol": -0.41}, "axial_b_MHz": {"HSE06": 0.38, "DD-PBE0": 0.42, "r²SCAN": 0.35, "PBEsol": 0.32}, "principal_values_in_HSE06_MHz": [-0.63, 0.61, -0.45], "axis_of_b_in_HSE06": "0.72 0.22 0.66"}, {"nucleus": "¹⁷O", "count": 1, "role": "the one with the most spin in HSE06", "place_Å": "-1.35 -1.21 -2.21", "neighbours": "1 Si at 1.65 Å and 1 Mg at 1.99 Å", "spin_on_each_atom": {"HSE06": 0.767, "DD-PBE0": 0.904, "r²SCAN": 0.626, "PBEsol": 0.52}, "spin_in_its_sphere_in_HSE06": {"s": 0.011, "p": 0.612}, "isotropic_a_MHz": {"HSE06": -41.6, "DD-PBE0": -56.1, "r²SCAN": -69.8, "PBEsol": -17.2}, "core's_part_of_a_in_HSE06_MHz": 96.4, "axial_b_MHz": {"HSE06": -116, "DD-PBE0": -134, "r²SCAN": -95.0, "PBEsol": -76.5}, "principal_values_in_HSE06_MHz": [-273, 74.5, 73.4], "axis_of_b_in_HSE06": "-0.37 -0.54 0.75", "quadrupole_coupling_eQVzz/h_MHz": {"HSE06": -12.8, "DD-PBE0": -15.4, "r²SCAN": -9.91, "PBEsol": -7.48}, "η_in_HSE06": 0.54}, {"nucleus": "¹⁷O", "count": 1, "place_Å": "-2.30 -0.67 0.38", "from_the_nearest_atom_with_the_most_spin_Å": 2.81, "neighbours": "1 Si at 1.58 Å and 1 Mg at 1.86 Å", "spin_on_each_atom": {"HSE06": 0.137, "DD-PBE0": 0.042, "r²SCAN": 0.196, "PBEsol": 0.214}, "spin_in_its_sphere_in_HSE06": {"s": 0.003, "p": 0.118}, "isotropic_a_MHz": {"HSE06": -18.6, "DD-PBE0": -13.2, "r²SCAN": -27.5, "PBEsol": -12.6}, "core's_part_of_a_in_HSE06_MHz": 18.7, "axial_b_MHz": {"HSE06": -22.4, "DD-PBE0": -7.66, "r²SCAN": -30.5, "PBEsol": -31.6}, "principal_values_in_HSE06_MHz": [-63.3, 4.01, 3.62], "axis_of_b_in_HSE06": "0.10 0.56 0.83", "quadrupole_coupling_eQVzz/h_MHz": {"HSE06": 2.64, "DD-PBE0": 1.65, "r²SCAN": 3.12, "PBEsol": 3.15}, "η_in_HSE06": 0.84}, {"nucleus": "²⁹Si", "count": 1, "place_Å": "-0.34 -2.39 -2.77", "from_the_nearest_atom_with_the_most_spin_Å": 1.65, "neighbours": "4 O at 1.60 to 1.65 Å", "spin_on_each_atom": {"HSE06": -0.005, "DD-PBE0": -0.005, "r²SCAN": -0.006, "PBEsol": -0.002}, "spin_in_its_sphere_in_HSE06": {"s": -0.004, "p": -0.008, "d": 0.002}, "isotropic_a_MHz": {"HSE06": 34.1, "DD-PBE0": 39.0, "r²SCAN": 30.7, "PBEsol": 24.4}, "axial_b_MHz": {"HSE06": -0.99, "DD-PBE0": -0.92, "r²SCAN": -0.73, "PBEsol": -0.72}, "principal_values_in_HSE06_MHz": [35.3, 34.9, 32.1], "axis_of_b_in_HSE06": "-0.62 0.75 0.24"}, {"nucleus": "¹⁷O", "count": 1, "place_Å": "0.53 -1.66 -3.90", "from_the_nearest_atom_with_the_most_spin_Å": 2.57, "neighbours": "2 Si at 1.60 to 1.62 Å", "spin_on_each_atom": {"HSE06": 0.053, "DD-PBE0": 0.043, "r²SCAN": 0.058, "PBEsol": 0.061}, "spin_in_its_sphere_in_HSE06": {"s": 0.001, "p": 0.049}, "isotropic_a_MHz": {"HSE06": -2.41, "DD-PBE0": -4.34, "r²SCAN": -4.87, "PBEsol": -0.66}, "core's_part_of_a_in_HSE06_MHz": 8.33, "axial_b_MHz": {"HSE06": -10.2, "DD-PBE0": -8.77, "r²SCAN": -10.6, "PBEsol": -10.4}, "principal_values_in_HSE06_MHz": [-22.8, 7.81, 7.75], "axis_of_b_in_HSE06": "0.73 -0.52 -0.44", "quadrupole_coupling_eQVzz/h_MHz": {"HSE06": -5.25, "DD-PBE0": -5.42, "r²SCAN": -4.98, "PBEsol": -4.95}, "η_in_HSE06": 0.44}, {"nucleus": "¹⁷O", "count": 1, "place_Å": "-1.85 1.77 -1.74", "from_the_nearest_atom_with_the_most_spin_Å": 3.05, "neighbours": "1 Si at 1.56 Å and 1 Mg at 1.83 Å", "spin_on_each_atom": {"HSE06": 0.027, "DD-PBE0": 0.009, "r²SCAN": 0.078, "PBEsol": 0.116}, "spin_in_its_sphere_in_HSE06": {"p": 0.024}, "isotropic_a_MHz": {"HSE06": -1.62, "DD-PBE0": -0.87, "r²SCAN": -7.17, "PBEsol": -2.6}, "core's_part_of_a_in_HSE06_MHz": 3.83, "axial_b_MHz": {"HSE06": -4.69, "DD-PBE0": -1.85, "r²SCAN": -12.1, "PBEsol": -16.9}, "principal_values_in_HSE06_MHz": [-11.0, 3.22, 2.91], "axis_of_b_in_HSE06": "-0.40 0.70 0.59", "quadrupole_coupling_eQVzz/h_MHz": {"HSE06": -2.44, "DD-PBE0": -2.62, "r²SCAN": -1.85, "PBEsol": -1.63}, "η_in_HSE06": 0.37}, {"nucleus": "²⁹Si", "count": 1, "place_Å": "-3.77 -0.38 0.90", "from_the_nearest_atom_with_the_most_spin_Å": 4.02, "neighbours": "4 O at 1.58 to 1.64 Å", "spin_on_each_atom": {"HSE06": 0.0, "DD-PBE0": 0.0, "r²SCAN": 0.0, "PBEsol": 0.001}, "spin_in_its_sphere_in_HSE06": {"s": -0.001, "p": -0.001, "d": 0.002}, "isotropic_a_MHz": {"HSE06": 6.91, "DD-PBE0": 1.6, "r²SCAN": 10.9, "PBEsol": 10.5}, "axial_b_MHz": {"HSE06": -0.75, "DD-PBE0": -0.41, "r²SCAN": -0.85, "PBEsol": -0.9}, "principal_values_in_HSE06_MHz": [7.78, 7.55, 5.4], "axis_of_b_in_HSE06": "0.99 -0.05 -0.14"}], "agreement_between_methods": {"about": "Each is against HSE06. The overlap is 1 − Σ|s − s′|/Σ(|s| + |s′|) over all atoms, and is 1 where their spins are the same. The counts and the mean are over the shells above that have a principal value of 5 MHz or more in HSE06, and the mean is of the changes' sizes, in the principal value whose axis lies nearest to that of HSE06's largest.", "DD-PBE0": {"overlap_of_the_atoms'_spins": 0.86, "shells_with_the_same_sign_of_a": "6 of 6", "same_strongest_shell": true, "mean_change_in_the_largest_principal_value_percent": 37}, "r²SCAN": {"overlap_of_the_atoms'_spins": 0.86, "shells_with_the_same_sign_of_a": "6 of 6", "same_strongest_shell": true, "mean_change_in_the_largest_principal_value_percent": 51}, "PBEsol": {"overlap_of_the_atoms'_spins": 0.76, "shells_with_the_same_sign_of_a": "6 of 6", "same_strongest_shell": true, "mean_change_in_the_largest_principal_value_percent": 61}}, "host_crystal": {"space_group": "P3_221", "primitive_cell_Å": ["4.9192 0.0000 0.0000", "-2.4596 4.2602 0.0000", "0.0000 0.0000 5.4160"], "supercell_matrix": [[-2, 1, 0], [-2, -3, 0], [2, 1, 2]], "nearest_image_Å": 13}, "run_times": ["a rough start in PBEsol or PBEsol+U, an HSE06 relaxation, and the couplings in HSE06 and then in the three other methods, in VASP (144 atoms): 9,067 s on 16 vCPUs (AMD EPYC)."]}